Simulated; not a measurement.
{"formula": "In2TiO5", "space_group": "Pnma", "property": "shifts of the vibrations at Γ with pressure", "method": {"name": "harmonic modes at Γ, from force constants by perturbation theory in r²SCAN, in cells with 2% less and more volume, with the shape and atoms relaxed", "program": "The DFT code, with our own scripts for the modes and their slopes", "known_error": "In our tests on 14 insulators without moments, half of 62 measured slopes, all under 10 cm⁻¹ per GPa, were met within 0.4, and nine in ten within 1.1."}, "notes": ["A Grüneisen parameter is −d ln ν/d ln V, and a slope is that times the frequency over the bulk modulus, both at zero pressure and 0 K.", "In our tests, two codes' Grüneisen parameters differed by up to 0.15 for lines above 170 cm⁻¹, and mostly by up to 0.4 for those from 90 to 150, and none under 90 was compared. For a line near 90 cm⁻¹ that pressure softens fast, they were −5.9 and −4.4.", "Polar modes are taken at their transverse frequencies.", "The remaining notes are on the crystal's structure and ground state.", "The gap in r²SCAN is typically 20 to 30% too narrow, by our tests."], "values": {"highest_mode_slope_cm-1_per_GPa": 3.0, "highest_mode_gruneisen_parameter": 0.67, "least_gruneisen_parameter_of_modes_from_50_cm-1": -0.7, "modes": [{"frequency_cm-1": 71, "symmetry": "Ag", "allowed_in": "Raman", "gruneisen_parameter": 1.1, "slope_cm-1_per_GPa": 0.4, "kinetic_energy_and_motion": "In 76%, O 18%"}, {"frequency_cm-1": 73, "symmetry": "Au", "allowed_in": "neither Raman nor infrared", "gruneisen_parameter": 1.2, "slope_cm-1_per_GPa": 0.5, "kinetic_energy_and_motion": "In 73%, O 18%"}, {"frequency_cm-1": 78, "symmetry": "B1u", "allowed_in": "infrared", "gruneisen_parameter": 0.7, "slope_cm-1_per_GPa": 0.3, "kinetic_energy_and_motion": "In 67%, Ti 18%, O 15%"}, {"frequency_cm-1": 78, "symmetry": "B1g", "allowed_in": "Raman", "gruneisen_parameter": 1.2, "slope_cm-1_per_GPa": 0.5, "kinetic_energy_and_motion": "In 83%, O 15%"}, {"frequency_cm-1": 93, "symmetry": "B2g", "allowed_in": "Raman", "gruneisen_parameter": 0.3, "slope_cm-1_per_GPa": 0.1, "kinetic_energy_and_motion": "In 90%"}, {"frequency_cm-1": 95, "symmetry": "Ag", "allowed_in": "Raman", "gruneisen_parameter": -0.3, "slope_cm-1_per_GPa": -0.2, "kinetic_energy_and_motion": "In 90%"}, {"frequency_cm-1": 99, "symmetry": "B3g", "allowed_in": "Raman", "gruneisen_parameter": 0.7, "slope_cm-1_per_GPa": 0.4, "kinetic_energy_and_motion": "In 91%"}, {"frequency_cm-1": 102, "symmetry": "Au", "allowed_in": "neither Raman nor infrared", "gruneisen_parameter": 1.2, "slope_cm-1_per_GPa": 0.7, "kinetic_energy_and_motion": "In 82%"}, {"frequency_cm-1": 108, "symmetry": "B3u", "allowed_in": "infrared", "gruneisen_parameter": 0.5, "slope_cm-1_per_GPa": 0.3, "kinetic_energy_and_motion": "In 91%"}, {"frequency_cm-1": 118, "symmetry": "B2u", "allowed_in": "infrared", "gruneisen_parameter": 1.6, "slope_cm-1_per_GPa": 1.1, "kinetic_energy_and_motion": "In 92%"}, {"frequency_cm-1": 125, "symmetry": "B3u", "allowed_in": "infrared", "gruneisen_parameter": 1.1, "slope_cm-1_per_GPa": 0.7, "kinetic_energy_and_motion": "In 84%"}, {"frequency_cm-1": 126, "symmetry": "B1u", "allowed_in": "infrared", "gruneisen_parameter": 0.1, "slope_cm-1_per_GPa": 0.1, "kinetic_energy_and_motion": "In 73%"}, {"frequency_cm-1": 128, "symmetry": "B3g", "allowed_in": "Raman", "gruneisen_parameter": 1.1, "slope_cm-1_per_GPa": 0.8, "kinetic_energy_and_motion": "In 94%"}, {"frequency_cm-1": 132, "symmetry": "B2g", "allowed_in": "Raman", "gruneisen_parameter": 1.6, "slope_cm-1_per_GPa": 1.2, "kinetic_energy_and_motion": "In 70%, O 18%"}, {"frequency_cm-1": 134, "symmetry": "Ag", "allowed_in": "Raman", "gruneisen_parameter": 0.4, "slope_cm-1_per_GPa": 0.3, "kinetic_energy_and_motion": "In 67%, O 26%"}, {"frequency_cm-1": 134, "symmetry": "B1g", "allowed_in": "Raman", "gruneisen_parameter": 1.3, "slope_cm-1_per_GPa": 1.0, "kinetic_energy_and_motion": "In 94%"}, {"frequency_cm-1": 139, "symmetry": "B2g", "allowed_in": "Raman", "gruneisen_parameter": 1.4, "slope_cm-1_per_GPa": 1.1, "kinetic_energy_and_motion": "In 63%, Ti 26%"}, {"frequency_cm-1": 143, "symmetry": "B3u", "allowed_in": "infrared", "gruneisen_parameter": 0.6, "slope_cm-1_per_GPa": 0.5, "kinetic_energy_and_motion": "In 70%, O 20%"}, {"frequency_cm-1": 151, "symmetry": "Au", "allowed_in": "neither Raman nor infrared", "gruneisen_parameter": 0.8, "slope_cm-1_per_GPa": 0.7, "kinetic_energy_and_motion": "Ti 55%, In 27%, O 18%"}, {"frequency_cm-1": 157, "symmetry": "B1u", "allowed_in": "infrared", "gruneisen_parameter": 0.7, "slope_cm-1_per_GPa": 0.6, "kinetic_energy_and_motion": "O 75%, In 24%"}, {"frequency_cm-1": 163, "symmetry": "B2u", "allowed_in": "infrared", "gruneisen_parameter": 0.7, "slope_cm-1_per_GPa": 0.6, "kinetic_energy_and_motion": "Ti 60%, In 24%, O 16%"}, {"frequency_cm-1": 165, "symmetry": "Ag", "allowed_in": "Raman", "gruneisen_parameter": 1.6, "slope_cm-1_per_GPa": 1.4, "kinetic_energy_and_motion": "In 65%, Ti 22%"}, {"frequency_cm-1": 165, "symmetry": "B2g", "allowed_in": "Raman", "gruneisen_parameter": -0.7, "slope_cm-1_per_GPa": -0.6, "kinetic_energy_and_motion": "O 83%, In 16%"}, {"frequency_cm-1": 167, "symmetry": "Ag", "allowed_in": "Raman", "gruneisen_parameter": -0.2, "slope_cm-1_per_GPa": -0.2, "kinetic_energy_and_motion": "O 71%"}, {"frequency_cm-1": 176, "symmetry": "B3u", "allowed_in": "infrared", "gruneisen_parameter": 1.3, "slope_cm-1_per_GPa": 1.3, "kinetic_energy_and_motion": "O 72%, In 26%"}, {"frequency_cm-1": 191, "symmetry": "B2g", "allowed_in": "Raman", "gruneisen_parameter": 0.61, "slope_cm-1_per_GPa": 0.6, "kinetic_energy_and_motion": "O 50%, In 41%"}, {"frequency_cm-1": 193, "symmetry": "B1u", "allowed_in": "infrared", "gruneisen_parameter": 1.66, "slope_cm-1_per_GPa": 1.8, "kinetic_energy_and_motion": "O 47%, In 37%, Ti 16%"}, {"frequency_cm-1": 199, "symmetry": "B3u", "allowed_in": "infrared", "gruneisen_parameter": 1.32, "slope_cm-1_per_GPa": 1.5, "kinetic_energy_and_motion": "Ti 50%, O 40%"}, {"frequency_cm-1": 215, "symmetry": "B3g", "allowed_in": "Raman", "gruneisen_parameter": 1.43, "slope_cm-1_per_GPa": 1.7, "kinetic_energy_and_motion": "Ti 79%, O 20%"}, {"frequency_cm-1": 222, "symmetry": "B1u", "allowed_in": "infrared", "gruneisen_parameter": 0.85, "slope_cm-1_per_GPa": 1.0, "kinetic_energy_and_motion": "O 55%, In 43%"}, {"frequency_cm-1": 222, "symmetry": "B1g", "allowed_in": "Raman", "gruneisen_parameter": 1.33, "slope_cm-1_per_GPa": 1.6, "kinetic_energy_and_motion": "Ti 77%"}, {"frequency_cm-1": 228, "symmetry": "Ag", "allowed_in": "Raman", "gruneisen_parameter": 0.53, "slope_cm-1_per_GPa": 0.7, "kinetic_energy_and_motion": "O 72%, In 21%"}, {"frequency_cm-1": 233, "symmetry": "B3u", "allowed_in": "infrared", "gruneisen_parameter": 0.31, "slope_cm-1_per_GPa": 0.4, "kinetic_energy_and_motion": "O 78%"}, {"frequency_cm-1": 251, "symmetry": "B1u", "allowed_in": "infrared", "gruneisen_parameter": 1.32, "slope_cm-1_per_GPa": 1.8, "kinetic_energy_and_motion": "In 47%, O 42%"}, {"frequency_cm-1": 253, "symmetry": "B2g", "allowed_in": "Raman", "gruneisen_parameter": 1.71, "slope_cm-1_per_GPa": 2.4, "kinetic_energy_and_motion": "O 48%, In 37%"}, {"frequency_cm-1": 266, "symmetry": "Ag", "allowed_in": "Raman", "gruneisen_parameter": 2.22, "slope_cm-1_per_GPa": 3.3, "kinetic_energy_and_motion": "Ti 50%, O 37%"}, {"frequency_cm-1": 267, "symmetry": "B2g", "allowed_in": "Raman", "gruneisen_parameter": 2.43, "slope_cm-1_per_GPa": 3.6, "kinetic_energy_and_motion": "Ti 51%, O 35%"}, {"frequency_cm-1": 279, "symmetry": "B1u", "allowed_in": "infrared", "gruneisen_parameter": 3.29, "slope_cm-1_per_GPa": 5.1, "kinetic_energy_and_motion": "Ti 60%, O 26%; stretches Ti–O"}, {"frequency_cm-1": 287, "symmetry": "Ag", "allowed_in": "Raman", "gruneisen_parameter": 1.86, "slope_cm-1_per_GPa": 3.0, "kinetic_energy_and_motion": "Ti 47%, In 37%, O 16%"}, {"frequency_cm-1": 293, "symmetry": "B2u", "allowed_in": "infrared", "gruneisen_parameter": 1.68, "slope_cm-1_per_GPa": 2.7, "kinetic_energy_and_motion": "O 95%"}, {"frequency_cm-1": 299, "symmetry": "B2g", "allowed_in": "Raman", "gruneisen_parameter": 1.26, "slope_cm-1_per_GPa": 2.1, "kinetic_energy_and_motion": "In 50%, Ti 38%"}, {"frequency_cm-1": 306, "symmetry": "B3u", "allowed_in": "infrared", "gruneisen_parameter": 2.12, "slope_cm-1_per_GPa": 3.6, "kinetic_energy_and_motion": "Ti 44%, O 39%, In 17%"}, {"frequency_cm-1": 312, "symmetry": "B1g", "allowed_in": "Raman", "gruneisen_parameter": 1.87, "slope_cm-1_per_GPa": 3.2, "kinetic_energy_and_motion": "O 84%"}, {"frequency_cm-1": 317, "symmetry": "Au", "allowed_in": "neither Raman nor infrared", "gruneisen_parameter": 1.63, "slope_cm-1_per_GPa": 2.9, "kinetic_energy_and_motion": "O 99%"}, {"frequency_cm-1": 319, "symmetry": "B2u", "allowed_in": "infrared", "gruneisen_parameter": 1.97, "slope_cm-1_per_GPa": 3.5, "kinetic_energy_and_motion": "O 90%"}, {"frequency_cm-1": 324, "symmetry": "B3g", "allowed_in": "Raman", "gruneisen_parameter": 1.85, "slope_cm-1_per_GPa": 3.3, "kinetic_energy_and_motion": "O 91%"}, {"frequency_cm-1": 325, "symmetry": "B1g", "allowed_in": "Raman", "gruneisen_parameter": 1.58, "slope_cm-1_per_GPa": 2.9, "kinetic_energy_and_motion": "O 99%"}, {"frequency_cm-1": 335, "symmetry": "Au", "allowed_in": "neither Raman nor infrared", "gruneisen_parameter": 1.69, "slope_cm-1_per_GPa": 3.1, "kinetic_energy_and_motion": "O 83%"}, {"frequency_cm-1": 347, "symmetry": "B3u", "allowed_in": "infrared", "gruneisen_parameter": 1.83, "slope_cm-1_per_GPa": 3.5, "kinetic_energy_and_motion": "O 76%, Ti 18%"}, {"frequency_cm-1": 354, "symmetry": "B3g", "allowed_in": "Raman", "gruneisen_parameter": 1.43, "slope_cm-1_per_GPa": 2.8, "kinetic_energy_and_motion": "O 93%"}, {"frequency_cm-1": 362, "symmetry": "Au", "allowed_in": "neither Raman nor infrared", "gruneisen_parameter": 1.53, "slope_cm-1_per_GPa": 3.1, "kinetic_energy_and_motion": "O 93%"}, {"frequency_cm-1": 362, "symmetry": "B2u", "allowed_in": "infrared", "gruneisen_parameter": 1.29, "slope_cm-1_per_GPa": 2.6, "kinetic_energy_and_motion": "O 91%"}, {"frequency_cm-1": 364, "symmetry": "B1u", "allowed_in": "infrared", "gruneisen_parameter": 1.93, "slope_cm-1_per_GPa": 3.9, "kinetic_energy_and_motion": "O 88%"}, {"frequency_cm-1": 368, "symmetry": "Ag", "allowed_in": "Raman", "gruneisen_parameter": 1.68, "slope_cm-1_per_GPa": 3.4, "kinetic_energy_and_motion": "O 97%"}, {"frequency_cm-1": 372, "symmetry": "B3g", "allowed_in": "Raman", "gruneisen_parameter": 1.74, "slope_cm-1_per_GPa": 3.6, "kinetic_energy_and_motion": "O 94%"}, {"frequency_cm-1": 383, "symmetry": "B2g", "allowed_in": "Raman", "gruneisen_parameter": 1.61, "slope_cm-1_per_GPa": 3.4, "kinetic_energy_and_motion": "O 97%"}, {"frequency_cm-1": 384, "symmetry": "B3u", "allowed_in": "infrared", "gruneisen_parameter": 1.73, "slope_cm-1_per_GPa": 3.7, "kinetic_energy_and_motion": "O 94%"}, {"frequency_cm-1": 384, "symmetry": "B1u", "allowed_in": "infrared", "gruneisen_parameter": 1.36, "slope_cm-1_per_GPa": 2.9, "kinetic_energy_and_motion": "O 55%, Ti 40%"}, {"frequency_cm-1": 386, "symmetry": "Au", "allowed_in": "neither Raman nor infrared", "gruneisen_parameter": 1.66, "slope_cm-1_per_GPa": 3.5, "kinetic_energy_and_motion": "O 94%"}, {"frequency_cm-1": 392, "symmetry": "Ag", "allowed_in": "Raman", "gruneisen_parameter": 1.6, "slope_cm-1_per_GPa": 3.5, "kinetic_energy_and_motion": "O 95%"}, {"frequency_cm-1": 393, "symmetry": "B1g", "allowed_in": "Raman", "gruneisen_parameter": 1.48, "slope_cm-1_per_GPa": 3.2, "kinetic_energy_and_motion": "O 97%"}, {"frequency_cm-1": 403, "symmetry": "B2g", "allowed_in": "Raman", "gruneisen_parameter": 1.65, "slope_cm-1_per_GPa": 3.7, "kinetic_energy_and_motion": "O 99%"}, {"frequency_cm-1": 412, "symmetry": "B2u", "allowed_in": "infrared", "gruneisen_parameter": 1.65, "slope_cm-1_per_GPa": 3.8, "kinetic_energy_and_motion": "O 95%"}, {"frequency_cm-1": 413, "symmetry": "B3g", "allowed_in": "Raman", "gruneisen_parameter": 1.38, "slope_cm-1_per_GPa": 3.2, "kinetic_energy_and_motion": "O 95%"}, {"frequency_cm-1": 413, "symmetry": "B1u", "allowed_in": "infrared", "gruneisen_parameter": 1.59, "slope_cm-1_per_GPa": 3.6, "kinetic_energy_and_motion": "O 96%"}, {"frequency_cm-1": 423, "symmetry": "B1g", "allowed_in": "Raman", "gruneisen_parameter": 1.48, "slope_cm-1_per_GPa": 3.5, "kinetic_energy_and_motion": "O 94%"}, {"frequency_cm-1": 432, "symmetry": "B3u", "allowed_in": "infrared", "gruneisen_parameter": 1.78, "slope_cm-1_per_GPa": 4.3, "kinetic_energy_and_motion": "O 86%"}, {"frequency_cm-1": 449, "symmetry": "B1u", "allowed_in": "infrared", "gruneisen_parameter": 1.13, "slope_cm-1_per_GPa": 2.8, "kinetic_energy_and_motion": "O 94%"}, {"frequency_cm-1": 452, "symmetry": "Ag", "allowed_in": "Raman", "gruneisen_parameter": 1.92, "slope_cm-1_per_GPa": 4.8, "kinetic_energy_and_motion": "O 96%; stretches Ti–O"}, {"frequency_cm-1": 455, "symmetry": "Ag", "allowed_in": "Raman", "gruneisen_parameter": 1.28, "slope_cm-1_per_GPa": 3.2, "kinetic_energy_and_motion": "O 94%"}, {"frequency_cm-1": 463, "symmetry": "B3u", "allowed_in": "infrared", "gruneisen_parameter": 1.33, "slope_cm-1_per_GPa": 3.4, "kinetic_energy_and_motion": "O 94%"}, {"frequency_cm-1": 468, "symmetry": "B2g", "allowed_in": "Raman", "gruneisen_parameter": 1.11, "slope_cm-1_per_GPa": 2.9, "kinetic_energy_and_motion": "O 92%"}, {"frequency_cm-1": 485, "symmetry": "B3u", "allowed_in": "infrared", "gruneisen_parameter": 1.37, "slope_cm-1_per_GPa": 3.7, "kinetic_energy_and_motion": "O 95%"}, {"frequency_cm-1": 487, "symmetry": "B1u", "allowed_in": "infrared", "gruneisen_parameter": 1.44, "slope_cm-1_per_GPa": 3.9, "kinetic_energy_and_motion": "O 95%"}, {"frequency_cm-1": 508, "symmetry": "B2g", "allowed_in": "Raman", "gruneisen_parameter": 1.84, "slope_cm-1_per_GPa": 5.2, "kinetic_energy_and_motion": "O 94%"}, {"frequency_cm-1": 515, "symmetry": "Ag", "allowed_in": "Raman", "gruneisen_parameter": 0.91, "slope_cm-1_per_GPa": 2.6, "kinetic_energy_and_motion": "O 84%"}, {"frequency_cm-1": 521, "symmetry": "B2g", "allowed_in": "Raman", "gruneisen_parameter": 0.76, "slope_cm-1_per_GPa": 2.2, "kinetic_energy_and_motion": "O 85%"}, {"frequency_cm-1": 549, "symmetry": "Ag", "allowed_in": "Raman", "gruneisen_parameter": 1.78, "slope_cm-1_per_GPa": 5.4, "kinetic_energy_and_motion": "O 94%"}, {"frequency_cm-1": 560, "symmetry": "B1u", "allowed_in": "infrared", "gruneisen_parameter": 1.54, "slope_cm-1_per_GPa": 4.8, "kinetic_energy_and_motion": "O 89%"}, {"frequency_cm-1": 569, "symmetry": "B2g", "allowed_in": "Raman", "gruneisen_parameter": 1.6, "slope_cm-1_per_GPa": 5.0, "kinetic_energy_and_motion": "O 90%; stretches Ti–O"}, {"frequency_cm-1": 580, "symmetry": "B3u", "allowed_in": "infrared", "gruneisen_parameter": 1.79, "slope_cm-1_per_GPa": 5.8, "kinetic_energy_and_motion": "O 95%"}, {"frequency_cm-1": 594, "symmetry": "B3u", "allowed_in": "infrared", "gruneisen_parameter": 1.4, "slope_cm-1_per_GPa": 4.6, "kinetic_energy_and_motion": "O 88%"}, {"frequency_cm-1": 604, "symmetry": "Ag", "allowed_in": "Raman", "gruneisen_parameter": 1.68, "slope_cm-1_per_GPa": 5.6, "kinetic_energy_and_motion": "O 96%"}, {"frequency_cm-1": 609, "symmetry": "B1u", "allowed_in": "infrared", "gruneisen_parameter": 1.52, "slope_cm-1_per_GPa": 5.1, "kinetic_energy_and_motion": "O 97%; stretches Ti–O"}, {"frequency_cm-1": 610, "symmetry": "Au", "allowed_in": "neither Raman nor infrared", "gruneisen_parameter": 1.93, "slope_cm-1_per_GPa": 6.5, "kinetic_energy_and_motion": "O 84%, Ti 16%; stretches Ti–O"}, {"frequency_cm-1": 610, "symmetry": "B2u", "allowed_in": "infrared", "gruneisen_parameter": 1.93, "slope_cm-1_per_GPa": 6.5, "kinetic_energy_and_motion": "O 84%, Ti 16%; stretches Ti–O"}, {"frequency_cm-1": 624, "symmetry": "B2g", "allowed_in": "Raman", "gruneisen_parameter": 1.62, "slope_cm-1_per_GPa": 5.6, "kinetic_energy_and_motion": "O 99%; stretches Ti–O"}, {"frequency_cm-1": 725, "symmetry": "B3g", "allowed_in": "Raman", "gruneisen_parameter": 1.7, "slope_cm-1_per_GPa": 6.8, "kinetic_energy_and_motion": "O 93%; stretches Ti–O"}, {"frequency_cm-1": 725, "symmetry": "B1g", "allowed_in": "Raman", "gruneisen_parameter": 1.7, "slope_cm-1_per_GPa": 6.8, "kinetic_energy_and_motion": "O 93%; stretches Ti–O"}, {"frequency_cm-1": 734, "symmetry": "B1u", "allowed_in": "infrared", "gruneisen_parameter": 0.83, "slope_cm-1_per_GPa": 3.4, "kinetic_energy_and_motion": "O 91%; stretches Ti–O"}, {"frequency_cm-1": 775, "symmetry": "B3u", "allowed_in": "infrared", "gruneisen_parameter": 0.8, "slope_cm-1_per_GPa": 3.4, "kinetic_energy_and_motion": "O 83%, Ti 16%; stretches Ti–O"}, {"frequency_cm-1": 789, "symmetry": "Ag", "allowed_in": "Raman", "gruneisen_parameter": 0.73, "slope_cm-1_per_GPa": 3.2, "kinetic_energy_and_motion": "O 82%, Ti 17%; stretches Ti–O"}, {"frequency_cm-1": 812, "symmetry": "B2g", "allowed_in": "Raman", "gruneisen_parameter": 0.67, "slope_cm-1_per_GPa": 3.0, "kinetic_energy_and_motion": "O 81%, Ti 18%; stretches Ti–O"}], "bulk_modulus_GPa": 181, "percent_change_of_axes_for_1_percent_of_volume": {"a": 0.44, "b": 0.18, "c": 0.38}}, "structure": {"cell": {"a": 7.277, "b": 3.5, "c": 14.955}, "sites": [["In", "4c", 0.0999, 0.25, 0.0835], ["In", "4c", 0.1725, 0.25, 0.7395], ["Ti", "4c", 0.1088, 0.25, 0.4222], ["O", "4c", 0.2411, 0.25, 0.3195], ["O", "4c", 0.3464, 0.25, 0.4957], ["O", "4c", 0.3714, 0.25, 0.1487], ["O", "4c", 0.4264, 0.25, 0.9545], ["O", "4c", 0.4391, 0.25, 0.6756]], "relaxed_in": "r²SCAN", "starting_structure": "a calculated one from the Materials Project"}, "ground_state": {"method": "r²SCAN", "program": "dft", "energy_above_hull_meV_per_atom": 0, "magnetic_order": "none"}, "notes_on_the_results": {"notes": ["A separate calculation of its harmonic spectrum, by frozen waves, found no imaginary mode at its own wavevectors."]}, "run_times": {"this_property": ["r²SCAN relaxation in a fixed cell, 6 runs (32 atoms, 108 k-points): from 25 s (2 steps) to 51 s (5 steps) on 16 vCPUs (AMD EPYC), summing to 3.8 min.", "r²SCAN DFPT Γ-point phonons with their ground state, 3 runs (32 atoms, 42 k-points): 2.0 to 2.6 min each on 16 vCPUs (AMD EPYC), summing to 6.6 min.", "Together these used 2.8 vCPU-hours."]}}